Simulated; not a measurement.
{"formula": "Y11Mg9Cu4", "space_group": "Cmmm", "property": "magnetic ground state among collinear orders", "method": {"name": "r²SCAN", "program": "dft", "known_error": "On metals with no moment on V to Ni or in an f shell in our tests, it told rightly whether a magnet has a net moment or is an antiferromagnet in 4 of 7, gave moments to 7 of 18 that have no magnetic order, and made weak magnets' moments several times too large. Its competing phases and elements may have used any of our builds. Put on one zero, their energies agreed within 0.13 meV per atom in nine of ten, but about one magnetic run in fifty ended in another state."}, "notes": ["The moments are spins alone, and a site's is that within a sphere whose radius is about 0.4 of its atom's shortest bond.", "A label such as Y1 counts that element's sites, in the structure's order."], "caution": "Some of these results are doubtful; see the notes after them.", "values": {"magnetic_order": "antiferromagnetic", "kind_of_order_is_decided_in_this_method": false, "net_moment_μB_per_formula_unit": 0.0, "site_moments_μB": {"Y1": [0.16, -0.16], "Y3": [0.16, -0.16]}, "list_of_orders": [{"order": "the ground state's order (spins opposed in all of the Y3–Y3 pairs at 8.50 Å)", "energy_meV_per_magnetic_atom": -0.7}, {"order": "spins opposed in half of the Y3–Y3 pairs at 8.50 Å (0.2 μB on only 1/3 of the Y)", "energy_meV_per_magnetic_atom": -0.4}, {"order": "parallel spins (0.2 μB on only 1/3 of the Y)", "energy_meV_per_magnetic_atom": 0}, {"order": "no moments", "energy_meV_per_magnetic_atom": 6.1}]}, "structure": {"cell": {"a": 14.814, "b": 22.359, "c": 3.646}, "sites": [["Y", "2a", 0, 0, 0], ["Y", "4g", 0.3075, 0, 0], ["Y", "4i", 0, 0.1569, 0], ["Y", "4i", 0, 0.3701, 0], ["Y", "8p", 0.2497, 0.1679, 0], ["Mg", "2c", 0.5, 0, 0.5], ["Mg", "8q", 0.1056, 0.259, 0.5], ["Mg", "8q", 0.1466, 0.071, 0.5], ["Cu", "8q", 0.1472, 0.4018, 0.5]], "relaxed_in": "r²SCAN", "starting_structure": "a calculated one from the Alexandria database"}, "ground_state": {"method": "r²SCAN", "program": "dft", "energy_above_hull_meV_per_atom": 6}, "notes_on_the_results": {"notes": ["By their coarse meshes of k-points, the list's energies can be several meV off.", "The magnetic order is undecided, since the lowest states are too close to rank with confidence. One of them has a net moment of 1.3 μB per formula unit, and the values are for another. Spins are parallel out to 8.09 Å, and opposed in all of the Y3–Y3 pairs at 8.50 Å and in all at 9.25 Å. The spins form alternating (100) layers, 7.4 Å apart. DFT often gives a metal weak moments that the real one lacks, so this one's may not be real.", "This is the lowest state found from eight collinear starts. The list's distances and energies, per magnetic atom, are from rougher runs with fewer k-points, on the structure relaxed from parallel spins. With the full k-points, and relaxed only where that promised a gain, this state lies 0.4 meV per magnetic atom below parallel spins. Relaxing this order promised next to no gain, so its structure is the one to which the parallel start relaxed. The atoms that count as magnetic here are 3/11 of the Y."]}}